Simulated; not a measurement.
{"formula": "Pu2Ti2O5Te2", "space_group": "I4/mmm", "property": "relaxed structure and formation energy", "method": {"name": "r²SCAN+rVV10", "program": "dft", "known_error": "On compounds of Pa to Cm in our tests, with or without rVV10, it missed over 50 measured formation enthalpies by 0.07 to 0.08 eV per atom and 147 volumes by 2.2% on average."}, "notes": ["A learned potential took the relaxation's first steps, and DFT finished it. No distortion of lower symmetry was looked for, except any that an order of spins or orbitals brings, so the crystal may be unstable against one.", "The values with spin–orbit coupling rest on a further run, with no atom moved and the spins started along c. All the others leave it out. With Pa to Cm we haven't tested the coupling's effect on the formation energy against measurement, and it can differ much between functionals and between programs.", "The hull is built from a list of measured and predicted phases of these elements, in the same method. Most of those were relaxed by a learned potential and then loosely by DFT, which in a few left the potential's cell as it was.", "In our tests the cohesive energies of 22 transition metals missed by 0.4 eV per atom on average, and a compound carries its elements' errors in proportion.", "In our tests the cohesive energies of Th to Cm missed by up to 1 eV per atom.", "The density takes Pu's mass number as 244.", "A label such as O1 counts that element's sites, in the structure's order.", "Our list of phases has no other structure of this formula, so none was compared.", "A partly filled 5f shell has several states in r²SCAN, and a calculation can end in one that is up to 0.1 eV per atom above the lowest, with another gap and another ranking of the magnetic orders.", "The moments on plutonium are the spins alone, without the orbital moment, which opposes the spin and is usually as large or larger. The real moments on plutonium, and their order, may be quite different, or they may vanish. With five 5f electrons plutonium's real moment is about 1 μB at most, and with six it is zero, so a larger spin here doesn't mean a larger real moment.", "Plutonium has no stable isotope, so this crystal is radioactive.", "Without a U, r²SCAN+rVV10 can turn an insulating oxide or halide with moments into a metal.", "r²SCAN+rVV10 can give a metal moments that are too large, or that the real one lacks, and can choose the wrong order."], "caution": "Some of these results are doubtful; see the notes after them.", "values": {"formation_energy_eV_per_atom": -2.805, "energy_above_hull_meV_per_atom": 34, "cohesive_energy_eV_per_atom": 6.12, "band_gap_eV": 0.0, "states_at_fermi_level_per_eV_per_atom": null, "unenhanced_sommerfeld_coefficient_mJ_per_K2_per_mol_of_atoms": null, "density_g_per_cm3": 7.78, "volume_Å3_per_atom": 17.82, "magnetic_order": "ferromagnetic", "kind_of_order_is_decided_in_this_method": false, "net_moment_μB_per_formula_unit": 10.0, "formation_energy_with_spin_orbit_eV_per_atom": -2.791, "band_gap_with_spin_orbit_eV": 0.0, "states_at_fermi_level_with_spin_orbit_per_eV_per_atom": null, "dimensions_of_bonding": 2, "is_polar": false, "nearest_neighbours_Å": {"Ti–O": 1.8, "Pu–O": 2.41, "Pu–Te": 3.13}, "neighbours": {"Pu": "4 O at 2.41 Å, 5 Te (4 at 3.13 and 1 at 4.11 Å), 4 Ti at 3.30 Å and 4 Pu at 3.92 Å", "Ti": "5 O (1 at 1.80 and 4 at 2.00 Å) and 1 Te at 3.27 Å [TiO₅Te octahedron, uneven bonds, angles 79 to 101°]", "O1": "2 Ti at 1.80 Å (180° apart)", "O2": "2 Ti at 2.00 Å (157° apart) and 2 Pu at 2.41 Å", "Te": "5 Pu (4 at 3.13 and 1 at 4.11 Å) and 1 Ti at 3.27 Å"}, "shortest_distances_of_other_pairs_Å": {"Ti–Ti": 3.59}, "lowest_mixture_of_other_formulas": [{"formula": "Pu2Ti2O7", "space_group": "Fd-3m", "share_of_atoms": 0.5, "formation_energy_eV_per_atom": -3.53, "structure_is_by_analogy": true}, {"formula": "PuTe2", "space_group": "P4/nmm", "share_of_atoms": 0.273, "formation_energy_eV_per_atom": -1.239, "structure_is_from": "the Materials Project"}, {"formula": "Ti2O3", "space_group": "Pnma", "share_of_atoms": 0.227, "formation_energy_eV_per_atom": -3.243, "structure_is_from": "the Materials Project"}], "energy_above_that_mixture_meV_per_atom": 34}, "structure": {"cell": {"a": 3.917, "c": 25.553}, "sites": [["Pu", "4e", 0, 0, 0.3591], ["Ti", "4e", 0, 0, 0.0703], ["O", "2a", 0, 0, 0], ["O", "8g", 0, 0.5, 0.0857], ["Te", "4e", 0, 0, 0.1983]], "relaxed_in": "r²SCAN+rVV10", "before_relaxation": {"source": "a calculated one from the Alexandria database", "space_group": "I4/mmm", "cell": {"a": 3.897, "c": 26.633}, "sites": [["Pu", "4e", 0, 0, 0.3609], ["Ti", "4e", 0, 0, 0.0683], ["O", "2a", 0, 0, 0], ["O", "8g", 0, 0.5, 0.0863], ["Te", "4e", 0, 0, 0.1975]]}}, "notes_on_the_results": {"notes": ["Through its 4 O and 5 Te, Pu shares faces with 4 Pu and 4 Ti, edges with 4 Pu, and corners with 4 Pu and 1 Ti. Through its 5 O and 1 Te, Ti shares faces with 4 Pu, and corners with 1 Pu and 5 Ti (Ti–O–Ti 157 to 180°).", "The strongest bonds, judged by their lengths, form layers, and the shortest contact between those is Te–Te at 3.83 Å.", "The formation energy is relative to distorted δ-Pu (not its usual form, antiferromagnetic in r²SCAN+rVV10, unlike the real metal), ω-Ti (lower in r²SCAN+rVV10 than its usual form), O₂ molecules and trigonal Te.", "The Ti₂O₃ in the mixture lies 19 meV per atom below its usual form, which is in space group R-3c (COD 9008082).", "The relaxed crystal is itself among the listed phases, one from Alexandria.", "The magnetic order is undecided, since the lowest states are too close to rank with confidence.", "It has no gap, as the valence and conduction bands overlap, by at least 0.06 eV. r²SCAN puts the filled 5f levels of plutonium too high and the empty ones too low, which can close a gap, and then makes its magnetic order unreliable.", "With spin–orbit coupling any gap is at most 0.01 eV.", "No value is given for the states at the Fermi level or the Sommerfeld coefficient, since the states vary too steeply with energy there for an average to describe them."]}, "run_times": {"relaxation_and_ground_state": ["The learned potential PET-OMat, first guess at the structure, which DFT may not use (11 atoms): 10 s on 4 vCPUs (AMD EPYC).", "r²SCAN+rVV10 single point, 8 runs (11 atoms, spin-polarised): from 35 s to 77 s (both of those: 144 k-points, light settings) on 4 vCPUs (Intel Xeon), summing to 6.8 min.", "r²SCAN+rVV10 single point, 12 runs (22 atoms, spin-polarised, light settings): from 10 s to 39 s (both of those: 72 k-points) on 16 vCPUs, summing to 4.6 min.", "r²SCAN+rVV10 relaxation, 4 runs (spin-polarised): from 48 s (11 atoms, 484 k-points, 2 steps) to 98 s (22 atoms, 242 k-points, 2 steps) on 16 vCPUs (Intel Xeon), summing to 5.1 min.", "r²SCAN+rVV10 single point with band energies, 4 runs (11 atoms, 484 k-points, spin-polarised): from 19 s (bands at 5 k-points) to 69 s (bands at 119 k-points) on 16 vCPUs, summing to 3.4 min.", "r²SCAN+rVV10 single point with density of states (11 atoms, 144 k-points, 1,152-point k-mesh for the density of states, spin-polarised): 34 s on 16 vCPUs (Intel Xeon).", "r²SCAN+rVV10+SOC single point with density of states (11 atoms, 144 k-points, 1,152-point k-mesh for the density of states): 4.1 min on 16 vCPUs (Intel Xeon).", "r²SCAN+rVV10+SOC single point with band energies (11 atoms, 144 k-points, bands at 11 k-points): 3.4 min on 16 vCPUs (Intel Xeon).", "Together these used 6.1 vCPU-hours."]}}